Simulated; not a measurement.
{"formula": "Ba2Sn2As2P", "space_group": "C2/m", "property": "plasma frequency and Fermi velocity", "method": {"name": "r²SCAN+rVV10", "program": "The DFT code and BoltzTraP2 26.3.1", "known_error": "In our tests on 28 metals, its plasma frequencies missed the measured ones by 13% in the median and were mostly too high, most of all in the magnets Fe and FeSn, at 1.7 and 2.6 times the measured."}, "notes": ["BoltzTraP2 interpolated the bands from 765 irreducible k-points. The sums over the Fermi surface are at 300 K, without spin–orbit coupling. The plasma frequency is Drude's, unscreened. All electrons are taken to have one mean free path λ, which isn't calculated. Correlations that make electrons heavier are left out."], "values": {"plasma_frequency_eV": 2.05, "rms_fermi_velocity_1e5_m_per_s": 5.35, "resistivity_times_mean_free_path_1e-16_ohm_m2": 67.2, "lowest_plasma_frequency_eV": 1.05, "highest_plasma_frequency_eV": 2.89, "resistivity_times_mean_free_path_along_best_axis_1e-16_ohm_m2": 34.7, "resistivity_times_mean_free_path_along_worst_axis_1e-16_ohm_m2": 192}, "structure": {"cell": {"a": 12.78, "b": 4.038, "c": 9.207, "beta": 119.86}, "sites": [["Ba", "4i", 0.4498, 0, 0.6969], ["Sn", "4i", 0.2301, 0, 0.1265], ["As", "4i", 0.1732, 0, 0.6495], ["P", "2a", 0, 0, 0]], "relaxed_in": "r²SCAN+rVV10", "starting_structure": "a calculated one from the Alexandria database"}, "ground_state": {"method": "r²SCAN+rVV10", "program": "dft", "energy_above_hull_meV_per_atom": 81, "magnetic_order": "none"}, "notes_on_the_results": {"notes": ["The plasma frequency is 2.89 eV along b, 1.76 at 14° from a and 1.05 at 14° from the normal to the ab plane, with a root mean square of 2.05. On their own k-mesh, these sums have 0.16 states per eV and atom at the Fermi level.", "The resistivity times λ is 34.7 × 10⁻¹⁶ Ω m² along b, 94.5 at 11° from a and 192 at 11° from the normal to the ab plane, with a harmonic mean of 67.2."]}, "run_times": {"this_property": ["r²SCAN+rVV10 single point with band energies, 5 runs (7 atoms, 240 k-points): from 10 s (bands at 111 k-points) to 17 s (bands at 765 k-points) on 16 vCPUs (Intel Xeon), summing to 63 s.", "BoltzTraP2, band interpolation and Boltzmann transport, 3 runs (7 atoms, 3 bands): from 2 s (111 irreducible k-points) to 4 s (765 irreducible k-points) on 4 vCPUs (Intel Xeon), summing to 8 s.", "Together these used 17 vCPU-minutes."]}}